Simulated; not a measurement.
{"molecule": "TaHF4", "what": "How tetrafluorohydridotantalum ionises, takes up an electron and breaks into ions, in the gas", "formula": "HF4Ta", "about": "Each species is calculated as one molecule in vacuum, in its lowest form found. Molecules are chosen to fill series, and some have never been made.", "series": ["The ions of MHF4, in the gas", "The ions of TaF4X, in the gas", "The ions of TaH₅₋ₙFₙ, in the gas", "The ions of TaHFₙ, in the gas", "Ions by the loss of H from MHF4, in the gas", "Ions by the loss of X from TaF4X, in the gas", "Ions by the loss of H from TaH₅₋ₙFₙ, in the gas", "Ions by the loss of H from TaHFₙ, in the gas", "Ions by the loss of F from MHF4, in the gas", "Ions by the loss of F from TaF4X, in the gas", "Ions by the loss of F from TaH₅₋ₙFₙ, in the gas", "Ions by the loss of F from TaHFₙ, in the gas"], "method": {"program": "PySCF 2.15.1, with density fitting. Our own code converges most of its orbitals, by direct minimisation, moves the atoms, and does some of its sums in a faster order.", "structures": "Relaxed in ωB97X-D3(BJ) and def2-TZVP (def2-SVP on C and H past 12 atoms), with core potentials beyond Kr, and with diffuse s and p functions for an anion. Differences of its forces gave the harmonic vibrations. Hirshfeld's charges and spins rest on spherical, spin-restricted Hartree–Fock atoms in their ground configurations, with fractional fillings.", "search": "A neutral's shapes, conformers and spins were searched with the learned potential OrbMol-v2, and then with DFT. Each ion was relaxed in its likely spins, first in def2-SVP, from the neutral's structure, from forms that the potential proposed and, with up to 8 atoms, from stretched and bent ones. It's the lowest form that any start reached, even if its bonds changed. Other isomers weren't searched for, and may lie lower.", "energies": "Differences of single points on those structures, with all electrons and scalar relativity (X2C), in x2c-TZVPPall with diffuse s, p and d functions (on H, x2c-TZVPall with a diffuse s). Each electronic state is the lowest found in ωB97X-D3(BJ), and the other methods start from it. Open shells are unrestricted, and so is a singlet where that was found to lower it. The main method is ωB97M-V, whose VV10 term is added after convergence, and B2GP-PLYP is a double hybrid. Each species has the spin that is lowest in ωB97M-V, unless all three other functionals put another lower. PBE0, and r²SCAN more so, tend to spread a hole or an extra electron too widely, which makes such ions too stable. An anion counts only if it holds its electron, in ωB97M-V and at its own structure, since the energy of one that doesn't depends on the basis.", "CCSD(T)": "On BHandHLYP's determinant of the same state, in x2c-QZVPPall with diffuse s to f functions (on H, x2c-TZVPPall with diffuse s and p). The empty orbitals are cut to the natural ones with fillings over about 10⁻⁴, and MP2 adds the rest. The valence is correlated, with the outer core of groups 1 to 12 and the filled d shell of groups 13 and 14. It isn't extrapolated to a complete basis.", "shared_terms": "Every method's value includes the same spin–orbit shift, from two-component X2C with Boettger's screening, in a split-valence basis, with 30% exact and 70% non-collinear Slater exchange, whose spin part is scaled where a transition metal's spin would otherwise change. In tests that scaling itself lowered a state by up to 0.14 eV (2% of an ionisation energy), and which states had it isn't recorded. The shift can also miss much of a degenerate level's lowering, which matters most in small radicals of heavy metals. Adiabatic values and thresholds are for 0 K, with the same unscaled zero-point energies. Vertical ones have none. An affinity is positive where the anion lies below the neutral.", "neutrals_whose_search_was_refined_in_PBE0-D3(BJ)_in_dft": ["TaHF4", "TaF4", "TaHF3"]}, "checks_against_measurements": ["On 24 measured vertical ionisation energies of transition metals' compounds (d⁰ and d¹⁰ halides and oxides, metallocenes and two carbonyls), ωB97M-V is off by a mean of 0.22 eV (2.3%), which passes the limit of 5% that was set beforehand, as do its trends. It had no case like this one, so this counts as unchecked.", "On 23 measured adiabatic ionisation energies of transition metals' compounds (small oxides, carbonyls, Cp compounds and three monofluorides), ωB97M-V is off by a mean of 0.22 eV (2.9%), which passes the limit of 5% that was set beforehand, as do its trends. It had no case like this one, so this counts as unchecked.", "On 36 measured adiabatic electron affinities of transition metals' compounds (mostly oxides and carbonyls, with only two halides), ωB97M-V is off by a mean of 0.20 eV (9.8%), which passes the limit of 12% that was set beforehand, as do its trends. It had no case like this one, so this counts as unchecked.", "On 14 measured vertical detachment energies (two thirds of them of metal halides' closed-shell anions), ωB97M-V is off by a mean of 0.13 eV (2.7%), but that is too few to judge. It gave no value for 1 more. Its mean signed error is -2.0%, and its largest is 0.22 eV. Its differences between related molecules are 17% off, and 5 of the 5 that are clearly not zero have the right sign. The other methods' mean errors are PBE0-D3(BJ) 11.1% on 14, r²SCAN-D4 15.0% on 14, B2GP-PLYP-D3(BJ) 5.4% on 14, CCSD(T) 1.2% on 14.", "On 16 measured thresholds of dissociative ionisation (of halomethanes, three hydrides and three carbonyls), ωB97M-V is off by a mean of 0.25 eV (2.1%), which passes the limit of 3% that was set beforehand, as do its trends. It had no case like this one, so this counts as unchecked.", "Vertical affinities and the other thresholds have no check of their own."], "check_of_the_search": "120 of these molecules, of up to 25 atoms, were drawn at random and calculated again from other starts, with twice the search. Of 63 main-group ones, 59 kept their ionisation energies and adiabatic affinity within 0.05 eV (about 0.5% of an ionisation energy), and in 1 a value changed by over 0.2 eV or only one search found the ion. Of 57 with a transition metal, 54 kept their ionisation energies and adiabatic affinity within 0.05 eV (about 0.5% of an ionisation energy), and in none a value changed by over 0.2 eV or only one search found the ion.", "check_in_a_second_code": "Psi4 1.11 repeated ωB97M-V's single points for 56 small molecules drawn at random, from its own first guess and with no search for the electronic state. Of 99 adiabatic ionisation energies and affinities, 88 agree within 0.02 eV (about 0.2% of an ionisation energy, or 1% of an affinity), and 9 differ by over 0.1 eV. In 8 of those Psi4's total energies are the higher, as they would be if it stopped in a higher state. The median difference is 0.3 meV. ", "ionisation": {"vertical_ionisation_energy": {"eV": {"ωB97M-V": 12.94, "PBE0-D3(BJ)": 12.69, "r²SCAN-D4": 12.44, "B2GP-PLYP-D3(BJ)": 12.76, "CCSD(T)": 12.86}, "agreement": "They agree on its sign, and span 0.50 eV (4% of ωB97M-V's).", "of_which_eV": {"spin–orbit": 0.0}}, "adiabatic_ionisation_energy": {"the_ion_is": "rearranged", "eV": {"ωB97M-V": 10.12, "PBE0-D3(BJ)": 10.1, "r²SCAN-D4": 10.2, "B2GP-PLYP-D3(BJ)": 10.15, "CCSD(T)": 10.13}, "agreement": "They agree on its sign, and span 0.10 eV (1% of ωB97M-V's).", "of_which_eV": {"zero-point": 0.04, "spin–orbit": -0.01}}, "the_ion's_relaxation_from_the_neutral's_structure_in_ωB97M-V_eV": -2.85, "the_orbital_that_is_emptied_in_ωB97M-V": {"percent_on": {"H 1s": 47, "F 2p": 21, "Ta 5d": 19, "Ta 6s": 8}, "rms_radius_Å": 1.5, "without_that_electron_it_is_a": "doublet"}, "notes": ["TaHF4⁺ has 1 stretched or broken Ta–H bond (2.98 Å) and 1 new F–H contact at a bonding distance (0.94 Å).", "A spectrum is unlikely to show the adiabatic value, since that form is so unlike the neutral, and a barrier may lie between them.", "In the search's def2-SVP, the lowest form with the neutral's bonds is a doublet 0.9 eV higher, which may not be a minimum."]}, "attachment": {"vertical_electron_affinity": {"eV": {"ωB97M-V": 0.47, "PBE0-D3(BJ)": 0.4, "r²SCAN-D4": 0.36, "B2GP-PLYP-D3(BJ)": 0.33, "CCSD(T)": 0.37}, "agreement": "They agree on its sign, and span 0.14 eV (30% of ωB97M-V's).", "of_which_eV": {"spin–orbit": 0.09}}, "adiabatic_electron_affinity": {"eV": {"ωB97M-V": 1.21, "PBE0-D3(BJ)": 1.1, "r²SCAN-D4": 1.04, "B2GP-PLYP-D3(BJ)": 1.11, "CCSD(T)": 1.17}, "agreement": "They agree on its sign, and span 0.17 eV (14% of ωB97M-V's).", "of_which_eV": {"zero-point": 0.08, "spin–orbit": -0.02}}, "anion's_vertical_detachment_energy": {"eV": {"ωB97M-V": 2.23, "PBE0-D3(BJ)": 2.18, "r²SCAN-D4": 2.07, "B2GP-PLYP-D3(BJ)": 2.11, "CCSD(T)": 2.13}, "agreement": "They agree on its sign, and span 0.16 eV (7% of ωB97M-V's).", "of_which_eV": {"spin–orbit": 0.03}}, "the_ion's_relaxation_from_the_neutral's_structure_in_ωB97M-V_eV": -0.76, "the_extra_electron's_orbital_in_the_relaxed_anion_in_ωB97M-V": {"percent_on": {"Ta 5d": 71, "F 2p": 12, "Ta 6s": 8, "beyond the free atoms' filled and partly filled shells": 6}, "rms_radius_Å": 1.5, "without_that_electron_it_is_a": "singlet"}}, "breaking": {"a_threshold_is": "The least energy that an electron has to bring, for two parts at rest in their lowest forms. An ion can appear later than that, since no barrier or rate of breaking is calculated, and attachment happens only at the molecule's resonances, which aren't calculated either. A negative threshold means that the step gives out energy. To break a bond into neutrals or an ion pair, an electron usually has to excite the molecule first, which can take several eV more than the energy given. Only the breaks that are listed were calculated, and another, such as one within a ligand or the loss of H2 or HX, may need less.", "breaks": [{"parts": [{"species": "TaF4", "name": "tantalum tetrafluoride", "spins": {"TaF4": "doublet"}, "notes": ["Its ions weren't calculated here."]}, {"species": "H", "name": "hydrogen atom", "spins": {"H": "doublet", "H⁺": "singlet", "H⁻": "singlet"}, "in_ωB97M-V_eV": {"adiabatic ionisation energy": 13.45, "adiabatic electron affinity": 0.76}}], "thresholds": [{"bond dissociation energy at 0 K": "TaHF4 → TaF4 + H", "eV": {"ωB97M-V": 2.9, "PBE0-D3(BJ)": 2.81, "r²SCAN-D4": 2.89, "B2GP-PLYP-D3(BJ)": 2.87, "CCSD(T)": 2.93}, "agreement": "They agree on its sign, and span 0.12 eV (4% of ωB97M-V's).", "of_which_eV": {"zero-point": -0.23, "spin–orbit": -0.01}}, {"dissociative ionisation": "e⁻ + TaHF4 → TaF4 + H⁺ + 2 e⁻", "eV": {"ωB97M-V": 16.35, "PBE0-D3(BJ)": 16.45, "r²SCAN-D4": 16.5, "B2GP-PLYP-D3(BJ)": 16.44, "CCSD(T)": 16.53}, "agreement": "They agree on its sign, and span 0.18 eV (1% of ωB97M-V's).", "of_which_eV": {"zero-point": -0.23, "spin–orbit": -0.01}, "dissociation_energy_of_TaHF4⁺_into_these_in_ωB97M-V_eV": 6.23}, {"dissociative attachment": "e⁻ + TaHF4 → TaF4 + H⁻", "eV": {"ωB97M-V": 2.14, "PBE0-D3(BJ)": 2.23, "r²SCAN-D4": 2.21, "B2GP-PLYP-D3(BJ)": 2.36, "CCSD(T)": 2.21}, "agreement": "They agree on its sign, and span 0.22 eV (10% of ωB97M-V's).", "of_which_eV": {"zero-point": -0.23, "spin–orbit": -0.01}, "dissociation_energy_of_TaHF4⁻_into_these_in_ωB97M-V_eV": 3.35}]}, {"parts": [{"species": "TaHF3", "name": "trifluorohydridotantalum", "spins": {"TaHF3": "doublet", "TaHF3⁺": "singlet", "TaHF3⁻": "singlet"}, "in_ωB97M-V_eV": {"adiabatic ionisation energy": 7.68, "adiabatic electron affinity": 1.24}}, {"species": "F", "name": "fluorine atom", "spins": {"F": "doublet", "F⁺": "triplet", "F⁻": "singlet"}, "in_ωB97M-V_eV": {"adiabatic ionisation energy": 17.43, "adiabatic electron affinity": 3.34}}], "thresholds": [{"bond dissociation energy at 0 K": "TaHF4 → TaHF3 + F", "eV": {"ωB97M-V": 6.01, "PBE0-D3(BJ)": 5.94, "r²SCAN-D4": 6.17, "B2GP-PLYP-D3(BJ)": 6.08, "CCSD(T)": 6.08}, "agreement": "They agree on its sign, and span 0.23 eV (4% of ωB97M-V's).", "of_which_eV": {"zero-point": -0.11, "spin–orbit": 0.0}}, {"dissociative ionisation": "e⁻ + TaHF4 → TaHF3⁺ + F + 2 e⁻", "eV": {"ωB97M-V": 13.69, "PBE0-D3(BJ)": 13.59, "r²SCAN-D4": 13.77, "B2GP-PLYP-D3(BJ)": 13.7, "CCSD(T)": 13.72}, "agreement": "They agree on its sign, and span 0.18 eV (1% of ωB97M-V's).", "of_which_eV": {"zero-point": -0.06, "spin–orbit": -0.02}, "dissociation_energy_of_TaHF4⁺_into_these_in_ωB97M-V_eV": 3.57}, {"dissociative ionisation": "e⁻ + TaHF4 → TaHF3 + F⁺ + 2 e⁻", "eV": {"ωB97M-V": 23.44, "PBE0-D3(BJ)": 23.37, "r²SCAN-D4": 23.69, "B2GP-PLYP-D3(BJ)": 23.45, "CCSD(T)": 23.4}, "agreement": "They agree on its sign, and span 0.32 eV (1% of ωB97M-V's).", "of_which_eV": {"zero-point": -0.11, "spin–orbit": 0.0}, "dissociation_energy_of_TaHF4⁺_into_these_in_ωB97M-V_eV": 13.32}, {"dissociative attachment": "e⁻ + TaHF4 → TaHF3⁻ + F", "eV": {"ωB97M-V": 4.77, "PBE0-D3(BJ)": 4.88, "r²SCAN-D4": 5.16, "B2GP-PLYP-D3(BJ)": 4.86, "CCSD(T)": 4.74}, "agreement": "They agree on its sign, and span 0.42 eV (9% of ωB97M-V's).", "of_which_eV": {"zero-point": -0.14, "spin–orbit": -0.03}, "dissociation_energy_of_TaHF4⁻_into_these_in_ωB97M-V_eV": 5.98}, {"dissociative attachment": "e⁻ + TaHF4 → TaHF3 + F⁻", "eV": {"ωB97M-V": 2.68, "PBE0-D3(BJ)": 2.72, "r²SCAN-D4": 2.88, "B2GP-PLYP-D3(BJ)": 2.73, "CCSD(T)": 2.74}, "agreement": "They agree on its sign, and span 0.20 eV (7% of ωB97M-V's).", "of_which_eV": {"zero-point": -0.11, "spin–orbit": 0.0}, "dissociation_energy_of_TaHF4⁻_into_these_in_ωB97M-V_eV": 3.89}, {"ion pair": "e⁻ + TaHF4 → TaHF3⁺ + F⁻ + e⁻", "eV": {"ωB97M-V": 10.36, "PBE0-D3(BJ)": 10.37, "r²SCAN-D4": 10.48, "B2GP-PLYP-D3(BJ)": 10.34, "CCSD(T)": 10.38}, "agreement": "They agree on its sign, and span 0.14 eV (1% of ωB97M-V's).", "of_which_eV": {"zero-point": -0.06, "spin–orbit": -0.02}}]}], "notes": ["Some or all of the channels that give an ion of TaF4 are missing here, and they may need much less than those given."]}, "structures": [{"species": "TaHF4", "spin": "singlet", "in_ωB97X-D3(BJ)": {"parts": [{"part": "Ta", "count": 1, "Hirshfeld_charge_e": 0.93}, {"part": "H", "count": 1, "distances_Å": {"Ta–H": 1.744}, "Hirshfeld_charge_e": -0.09}, {"part": "F", "count": 2, "distances_Å": {"Ta–F": 1.875}, "Hirshfeld_charge_e": -0.22}, {"part": "F", "count": 2, "distances_Å": {"Ta–F": 1.853}, "Hirshfeld_charge_e": -0.2}], "angles_degrees": {"F–Ta–F": [93, 127, 168], "F–Ta–H": [84, 117]}, "zero_point_energy_eV": 0.448, "harmonic_wavenumbers_cm⁻¹": "126 145 192 228 263 593 664 670 729 749 861 2011", "atoms_Å": "Ta 0.000 0.000 0.000; H -0.521 0.853 -1.429; F -0.096 1.689 0.808; F -1.334 -0.690 1.085; F 1.828 -0.119 0.274; F -0.018 -1.501 -1.124"}}, {"species": "TaHF4⁺", "spin": "doublet", "⟨S²⟩_in_ωB97M-V": 0.75, "starts_relaxed": {"by the learned potential": 22, "by DFT": 7}, "in_ωB97X-D3(BJ)": {"parts": [{"part": "Ta", "count": 1, "Hirshfeld_charge_e": 1.13, "Hirshfeld_spin": 0.93}, {"part": "H", "count": 1, "distances_Å": {"Ta–H": 2.978}, "Hirshfeld_charge_e": 0.32, "Hirshfeld_spin": 0.0}, {"part": "F", "count": 1, "distances_Å": {"Ta–F": 2.259}, "Hirshfeld_charge_e": -0.03, "Hirshfeld_spin": 0.02}, {"part": "F", "count": 1, "distances_Å": {"Ta–F": 1.832}, "Hirshfeld_charge_e": -0.16, "Hirshfeld_spin": 0.02}, {"part": "F", "count": 1, "distances_Å": {"Ta–F": 1.822}, "Hirshfeld_charge_e": -0.14, "Hirshfeld_spin": 0.02}, {"part": "F", "count": 1, "distances_Å": {"Ta–F": 1.812}, "Hirshfeld_charge_e": -0.12, "Hirshfeld_spin": 0.01}], "angles_degrees": {"F–Ta–F": [80, 81, 110, 129, 150], "F–Ta–H": [13, 67, 91, 152]}, "zero_point_energy_eV": 0.487, "harmonic_wavenumbers_cm⁻¹": "90 116 140 182 199 224 284 484 741 758 774 3868", "atoms_Å": "Ta 0.000 0.000 0.000; H -0.534 2.900 0.412; F -0.066 2.256 -0.088; F -1.115 0.340 1.413; F 1.788 0.319 -0.140; F -0.407 -1.610 -0.723"}}, {"species": "TaHF4⁻", "spin": "doublet", "⟨S²⟩_in_ωB97M-V": 0.75, "starts_relaxed": {"by the learned potential": 22, "by DFT": 7}, "in_ωB97X-D3(BJ)": {"parts": [{"part": "Ta", "count": 1, "Hirshfeld_charge_e": 0.48, "Hirshfeld_spin": 0.83}, {"part": "H", "count": 1, "distances_Å": {"Ta–H": 1.785}, "Hirshfeld_charge_e": -0.17, "Hirshfeld_spin": 0.04}, {"part": "F", "count": 4, "distances_Å": {"Ta–F": 1.95}, "Hirshfeld_charge_e": -0.33, "Hirshfeld_spin": 0.04}], "angles_degrees": {"F–Ta–F": [84, 87, 97, 159], "F–Ta–H": [86, 115]}, "zero_point_energy_eV": 0.366, "harmonic_wavenumbers_cm⁻¹": "52 148 176 227 279 300 533 560 570 629 648 1783", "atoms_Å": "Ta 0.000 0.000 0.000; H 1.588 0.770 -0.267; F 0.870 -1.670 -0.507; F -1.054 -0.286 -1.610; F 0.475 -0.031 1.890; F -1.418 1.201 0.579"}}], "run_times": ["ωB97X-D3(BJ) relaxations of a neutral species, with its vibrations, and its single points in four functionals and with spin–orbit coupling, and its ions at that structure, its Hartree–Fock orbitals and its dipole in small fields, in PySCF, 4 runs (1 to 6 atoms): 6 to 694 s each on 4 vCPUs (AMD EPYC, Intel Xeon).", "CCSD(T) in a quadruple-zeta basis, in PySCF, 13 runs (5 to 6 atoms): 109 to 1,159 s each on 16 vCPUs (AMD EPYC).", "search over the ions' shapes, conformers and spins, with the learned potential OrbMol-v2, 2 runs (5 to 6 atoms): 24 to 28 s each on 4 vCPUs (AMD EPYC).", "ωB97X-D3(BJ) relaxations of a cation, with its vibrations, and its single points in four functionals and with spin–orbit coupling, in PySCF, 4 runs (1 to 6 atoms): 4 to 779 s each on 4 vCPUs (AMD EPYC).", "ωB97X-D3(BJ) relaxations of an anion, with its vibrations, and its single points in four functionals and with spin–orbit coupling, in PySCF, 4 runs (1 to 6 atoms): 4 to 1,121 s each on 4 vCPUs (AMD EPYC).", "ωB97X-D3(BJ) relaxations of a neutral species, with its vibrations, and its single points in four functionals and with spin–orbit coupling, in PySCF (5 atoms): 269 s on 4 vCPUs (AMD EPYC).", "CCSD(T) in a quadruple-zeta basis, in PySCF, 6 runs (1 atoms): 4 to 8 s each on 4 vCPUs (AMD EPYC)."]}